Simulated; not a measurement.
{"material": "rutile TiO₂ with 2 La for Ti and 1 O vacancy in 8 formula units, in the lowest arrangement found, stress-free", "wanted": "its energy against competing phases", "series": ["rutile TiO₂ with 2 M for Ti and 1 O vacancy in 8 formula units, in the lowest arrangement found, stress-free: M changes", "rutile TiO₂ with n times 2 La for Ti and 1 O vacancy, in the lowest arrangement found, stress-free: the share changes", "rutile TiO₂ with 2 La for Ti in 8 formula units, made neutral, in the lowest arrangement found, stress-free: what makes it neutral changes"], "method": "Plane-wave PAW DFT in VASP 6.6.1 (a patched build, r10 and r13), at 0 K and without spin, in a neutral periodic cell, Ti₆La₂O₁₅. It has a cutoff of 600 eV, mostly the GW potentials, a correction for Pulay stress, and 16 k-points, moved a quarter of a step off Γ. The learned potential PET-MAD relaxed all 16 distinct arrangements of the added and missing atoms. It then searched for distortions from 190 shaken starts, and PBEsol relaxed its lowest 4 minima and went on from the lowest. The arrangements had two searches, of which the second and longer favoured symmetric ones, and replaced the first only if PBEsol put it 3 meV per formula unit lower. Each functional relaxed the atoms and the lattice itself, and went on downhill wherever a vibration at Γ was unstable, alone or with a strain, whose stiffness was taken from the learned potential. So only distortions with this cell's period were tried. PBEsol had put another form of the rutile cell, with 2.7% less volume, within 20 meV per formula unit of its own, so r²SCAN+rVV10 and the LDA then relaxed it too. That gave no minimum of this phase over 0.5 meV per formula unit below the one that each functional already had, which may be such a form itself. Each other phase has its own search and relaxations, in a cell and on a k-mesh of its own. The α-PbO₂-type and brookite cells had no test of their vibrations in DFT. PBEsol had put 2 other forms of the anatase cell, with up to 4.0% less volume, within 7 meV per formula unit of its own, so r²SCAN+rVV10 and the LDA then relaxed them too. Since the functionals then had different forms of the anatase cell, r²SCAN+rVV10, PBEsol and the LDA each relaxed another functional's form too. Each functional's values are for the lowest minimum of this phase that it reached, to within 0.5 meV per formula unit, and any force constants that it takes from PBEsol are for PBEsol's own relaxation of that form or of its start. HSE06's energies are for the r²SCAN+rVV10 structures, as PBEsol's on a fine k-mesh plus the hybrid's change from it on a coarse one. For the anatase cell it has the lower of two: on the form that r²SCAN+rVV10 kept, and on that functional's relaxation of the one that PBEsol had chosen.", "definitions": "A formula unit is that of the undoped host, TiO₂, with its share of any added or missing atoms. Energies have no zero-point or thermal part, and no surfaces. A cell's framework is the bonds of the cations on Ti's sites, up to 1.3 times each one's mean length. The cell counts as its phase while it keeps most of the ideal framework's bonds, gains few others, and keeps roughly its shape, so it may be tilted, distorted, or rebuilt around a dopant. Coordinations are Hoppe's effective ones.", "known_errors": ["Against measurements, where the first method is judged by marks that were set beforehand.", "The enthalpy from undoped rutile to anatase, brookite and α-PbO₂-type TiO₂, in r²SCAN+rVV10, PBEsol, the LDA and HSE06: 3 changes are off by 169%, 287%, 240% and 305% of their mean size (mark 50%); the sign is right in 0, 0, 0 and 0 of 3 (mark 100%). That misses.", "Every method here puts undoped anatase, brookite and α-PbO₂-type TiO₂ below rutile, though all three are measured to lie above it.", "In four cases, finer k-meshes moved these energies by up to 1.5 meV per formula unit (6% of that difference), and HSE06's by up to 4 meV (1% of that one).", "A doped cell is one arrangement, and not an average over them. So the arrangement, and the cell's shape, can decide the sign of a change, and of a trend with the share.", "The learned potential slightly favours polar forms. Of the first 135 cells that were searched again from another seed, two ended lower, by 1 and 4 meV per formula unit. "], "doubts": ["Some of these results are doubtful; see the notes after them."], "the anatase phase's energy over the rutile one's, in meV per formula unit": {"r²SCAN+rVV10": -130.3, "PBEsol": -123.3, "LDA": -136.6, "HSE06": -161.5, "methods_agree_on_the_sign": "yes"}, "the α-PbO₂-type phase's energy over the rutile one's, in meV per formula unit": {"r²SCAN+rVV10": -181.5, "PBEsol": -132.0, "LDA": -180.1, "HSE06": -101.2, "methods_agree_on_the_sign": "yes"}, "the brookite phase's energy over the rutile one's, in meV per formula unit": {"r²SCAN+rVV10": -152.0, "PBEsol": -121.7, "LDA": -160.3, "HSE06": -104.5, "methods_agree_on_the_sign": "yes"}, "changes": {"from": "rutile TiO₂, stress-free", "the anatase phase's energy over the rutile one's, in meV per formula unit": {"r²SCAN+rVV10": -126.0, "PBEsol": -60.5, "LDA": -102.0, "HSE06": -70.2, "methods_agree_on_the_sign": "yes"}, "the α-PbO₂-type phase's energy over the rutile one's, in meV per formula unit": {"r²SCAN+rVV10": -154.9, "PBEsol": -109.6, "LDA": -151.6, "HSE06": -95.0, "methods_agree_on_the_sign": "yes"}, "the brookite phase's energy over the rutile one's, in meV per formula unit": {"r²SCAN+rVV10": -136.3, "PBEsol": -80.4, "LDA": -128.9, "HSE06": -63.7, "methods_agree_on_the_sign": "yes"}}, "each_phase_in_r²SCAN+rVV10": {"rutile": {"space_group": "P1", "a_b_c_A": [5.064, 5.003, 3.116], "volume_per_formula_unit_A3": 38.43, "mean_bond_A_and_coordination": {"Ti": [1.895, 4.8], "La": [2.414, 5.9]}, "framework's_bonds": {"ideal": 45, "lost": 3, "new": 4}, "largest_shift_from_an_ideal_site_A": 0.79, "HSE06_gap_eV": 4.32}, "anatase": {"space_group": "P1", "a_b_c_A": [3.762, 3.714, 11.027], "volume_per_formula_unit_A3": 37.91, "mean_bond_A_and_coordination": {"Ti": [1.894, 4.9], "La": [2.448, 6.7]}, "framework's_bonds": {"ideal": 45, "lost": 2, "new": 3}, "largest_shift_from_an_ideal_site_A": 1.25, "HSE06_gap_eV": 3.81}, "α-PbO₂-type": {"space_group": "P1", "a_b_c_A": [4.765, 5.609, 5.21], "volume_per_formula_unit_A3": 34.67, "mean_bond_A_and_coordination": {"Ti": [1.911, 4.9], "La": [2.458, 7.2]}, "framework's_bonds": {"ideal": 45, "lost": 1, "new": 5}, "largest_shift_from_an_ideal_site_A": 1.04, "HSE06_gap_eV": 4.46}, "brookite": {"space_group": "P1", "a_b_c_A": [9.86, 5.639, 5.212], "volume_per_formula_unit_A3": 35.9, "mean_bond_A_and_coordination": {"La": [2.436, 6.7], "Ti": [1.926, 5.2]}, "framework's_bonds": {"ideal": 45, "lost": 1, "new": 5}, "largest_shift_from_an_ideal_site_A": 1.13, "HSE06_gap_eV": 4.44}}, "notes_on_the_results": {"doubts": ["From some starts the learned potential relaxed the rutile cell into another structure, which it put about 143 meV per formula unit lower, so that cell is probably only metastable.", "The rutile cell is partly rebuilt, since its framework has 4 bonds that the ideal phase lacks.", "The anatase cell ends in a different form in each functional, so their values are for different structures, in which some distances differ by about 1.0 Å or more, even at one volume.", "From some starts the learned potential relaxed the anatase cell into another structure, which it put about 139 meV per formula unit lower, so that cell is probably only metastable.", "The anatase cell is partly rebuilt, since in r²SCAN+rVV10 and PBEsol its framework has 3 bonds that the ideal phase lacks.", "The anatase cell is partly rebuilt, since in the LDA its framework has 4 bonds that the ideal phase lacks.", "The functionals end in different forms of the anatase cell, whose framework's bonds number 46 in r²SCAN+rVV10, 45 in PBEsol and 48 in the LDA.", "From some starts the learned potential relaxed the α-PbO₂-type cell into another structure, which it put about 89 meV per formula unit lower, so that cell is probably only metastable.", "The α-PbO₂-type cell is partly rebuilt, since its framework has 5 bonds that the ideal phase lacks.", "From some starts the learned potential relaxed the brookite cell into another structure, which it put about 38 meV per formula unit lower, so that cell is probably only metastable.", "The brookite cell is partly rebuilt, since its framework has 5 bonds that the ideal phase lacks.", "HSE06's energy for the anatase cell isn't for the form that r²SCAN+rVV10 kept, but for another of that functional's relaxed forms, which HSE06 puts 34 meV per formula unit lower."]}, "run_times": ["a search with the learned potential PET-MAD, 4 runs (23 atoms): 157 to 201 s each on 16 vCPUs (AMD EPYC).", "a search with the learned potential PET-MAD, 4 runs (23 atoms): 146 to 298 s each on 32 vCPUs (AMD EPYC, Intel Xeon).", "PBEsol relaxation in VASP, 21 runs (23 atoms): 100 to 612 s each on 16 vCPUs (AMD EPYC, Intel Xeon).", "PBEsol forces on displaced atoms in VASP, 25 runs (23 atoms): 1,088 to 2,416 s each on 16 vCPUs (AMD EPYC, Intel Xeon).", "r²SCAN+rVV10 relaxation in VASP, 15 runs (23 atoms): 320 to 1,422 s each on 16 vCPUs (AMD EPYC, Intel Xeon).", "PBEsol permittivity and Born charges by perturbation theory in VASP, 5 runs (23 atoms): 764 to 2,049 s each on 16 vCPUs (AMD EPYC, Intel Xeon).", "r²SCAN+rVV10 forces on displaced atoms in VASP, 39 runs (23 atoms): 489 to 2,013 s each on 16 vCPUs (AMD EPYC, Intel Xeon).", "LDA relaxation in VASP, 9 runs (23 atoms): 115 to 1,185 s each on 16 vCPUs (AMD EPYC, Intel Xeon).", "LDA forces on displaced atoms in VASP, 19 runs (23 atoms): 103 to 1,541 s each on 16 vCPUs (AMD EPYC, Intel Xeon).", "r²SCAN+rVV10 relaxation under constant forces in VASP, 2 runs (23 atoms): 1,025 to 1,645 s each on 16 vCPUs (AMD EPYC).", "r²SCAN+rVV10 levels on a fine mesh in VASP (23 atoms): 536 s on 16 vCPUs (Intel Xeon).", "PBEsol relaxation under constant forces in VASP, 2 runs (23 atoms): 267 to 329 s each on 16 vCPUs (AMD EPYC, Intel Xeon).", "PBEsol levels on a fine mesh in VASP, 6 runs (23 atoms): 248 to 478 s each on 16 vCPUs (AMD EPYC, Intel Xeon).", "LDA permittivity and Born charges by perturbation theory in VASP (23 atoms): 1,314 s on 16 vCPUs (AMD EPYC).", "LDA relaxation under constant forces in VASP, 2 runs (23 atoms): 287 to 304 s each on 16 vCPUs (AMD EPYC).", "LDA levels on a fine mesh in VASP (23 atoms): 235 s on 16 vCPUs (Intel Xeon).", "HSE06 single point in VASP, 5 runs (23 atoms): 527 to 744 s each on 32 vCPUs (AMD EPYC, Intel Xeon).", "dielectric-dependent hybrid single point in VASP (23 atoms): 517 s on 32 vCPUs (AMD EPYC).", "r²SCAN+rVV10 permittivity and Born charges in finite fields in VASP (23 atoms): 3,316 s on 32 vCPUs (AMD EPYC).", "a relaxation with the learned potential PET-MAD, 4 runs (23 atoms): 42 to 69 s each on 8 vCPUs (AMD EPYC, Intel Xeon)."]}